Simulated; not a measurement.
{"formula": "LaMnO4", "space_group": "P2_1/c", "property": "dielectric response", "method": {"name": "r²SCAN+U (U = 1.7 eV on Mn) finite displacements for the vibrations and the Born charges, by forces and Berry phases, and HSE06 perturbation theory for the electronic permittivity, at 0 K, in its magnetic order", "program": "dft", "known_error": "In our tests of this method on magnetic insulators in which HSE06 gave a value, most of them with a U, the electronic permittivity was typically 5% from the measured one (12 crystals, whose mean errors reached 10%), and the static one typically 7% (15, many measured at room temperature, whose mean errors reached 21%)."}, "notes": ["Perturbation theory here doesn't take r²SCAN with spin, so the electronic permittivity is HSE06's, on the same structure.", "The indices and the reflectance, at normal incidence, hold well below the gap and above the vibrations, and the polarisability is by Clausius and Mossotti's relation. A single permittivity is a mean over directions, and the single index and the reflectance follow from the mean electronic permittivity. The principal indices are listed lowest first, and the birefringence is their spread.", "Tensors have x along a and y in the plane of a and b, and a Born tensor is that of the atom at its site's listed position, with a row for each direction of the field. An element's sites are numbered in the structure's order.", "The listed frequencies are harmonic, at Γ and transverse, with each degenerate set given once. Stability away from Γ wasn't calculated.", "The remaining notes are on the crystal's structure and ground state.", "In our tests on oxides, the gap in r²SCAN with a U missed measured ones by 0.5 eV on average, and was about as often too wide as too narrow.", "r²SCAN+U can choose the wrong magnetic order, or give one to a crystal that really has none."], "caution": "The crystal's structure or ground state is in some doubt; see the notes after the results.", "structure": {"cell": {"a": 6.666, "b": 7.257, "c": 8.381, "beta": 125.89}, "sites": [["La", "4e", 0.1794, 0.1558, 0.2807], ["Mn", "4e", 0.311, 0.6645, 0.1988], ["O", "4e", 0.1043, 0.6598, 0.6102], ["O", "4e", 0.1821, 0.0015, 0.7525], ["O", "4e", 0.3423, 0.6105, 0.0185], ["O", "4e", 0.394, 0.218, 0.1209]], "relaxed_in": "r²SCAN+U (U = 1.7 eV on Mn)", "starting_structure": "a guess, made by putting other elements into another crystal's structure, and relaxing or resizing it with learned potentials"}, "values": {"static_permittivity": 17.7, "electronic_permittivity": 4.35, "ionic_permittivity": 13.4, "refractive_index": 2.09, "principal_refractive_indices": [2.025, 2.032, 2.195], "birefringence": 0.17, "reflectance_below_the_gap": 0.124, "electronic_polarisability_Å3_per_formula_unit": 10.3, "static_permittivity_tensor": [[24.0, 0, 1.4], [0, 14.1, 0], [1.4, 0, 15.0]], "electronic_permittivity_tensor": [[4.82, 0, 0.04], [0, 4.1, 0], [0.04, 0, 4.13]], "born_charges_e": [{"site": "La", "mean": 4.69, "tensor": [[4.95, 0.91, 0], [-0.07, 4.63, -0.14], [-0.07, -0.4, 4.48]]}, {"site": "Mn", "mean": 3.79, "tensor": [[4.72, -0.19, -0.04], [-0.08, 3.27, 0.12], [0.05, -0.01, 3.39]]}, {"site": "O1", "mean": -2.23, "tensor": [[-2.09, -0.96, -0.38], [-0.92, -2.56, -0.31], [-0.33, -0.25, -2.05]]}, {"site": "O2", "mean": -2.13, "tensor": [[-2.65, 0.69, 0.22], [0.87, -2.8, -0.25], [0.21, -0.47, -0.95]]}, {"site": "O3", "mean": -2.06, "tensor": [[-2.43, 0.56, 0.81], [0.31, -1.46, -0.72], [0.78, -0.57, -2.28]]}, {"site": "O4", "mean": -2.06, "tensor": [[-2.51, 0.21, -0.61], [0.26, -1.08, 0.67], [-0.64, 0.71, -2.59]]}], "infrared_active_frequencies_cm-1": [74, 92, 96, 121, 123, 149, 156, 158, 163, 166, 204, 217, 218, 246, 246, 285, 291, 294, 331, 351, 370, 374, 380, 421, 439, 744, 747, 771, 779, 818, 819, 828, 839], "permittivity_that_each_adds": [0.22, 0.91, 0.01, 1.67, 0.35, 1.34, 0.02, 2.52, 1.9, 1.43, 0.01, 0.02, 0.38, 0.03, 0.1, 0.1, 0.21, 0.15, 0.23, 0.0, 0.1, 0.04, 0.37, 0.1, 0.02, 0.38, 0.23, 0.31, 0.01, 0.02, 0.06, 0.15, 0.01], "other_optical_frequencies_cm-1": [67, 75, 84, 97, 103, 109, 120, 129, 143, 151, 154, 178, 187, 197, 221, 230, 239, 251, 301, 306, 328, 329, 346, 374, 378, 380, 391, 433, 766, 773, 784, 787, 814, 817, 837, 838], "highest_polar_longitudinal_frequency_cm-1": 912}, "ground_state": {"method": "r²SCAN+U", "program": "dft", "energy_above_hull_meV_per_atom": 61, "magnetic_order": "ferromagnetic", "kind_of_order_is_decided_in_this_method": false}, "notes_on_the_results": {"notes": ["Of the 13.4 that the ions add to the mean permittivity, 2.52 comes from the vibration at 158 cm⁻¹ (kinetic energy 46% La, 40% O and 14% Mn), 1.90 from that at 163 cm⁻¹ (38% O, 37% La and 25% Mn) and 1.67 from that at 121 cm⁻¹ (71% O, 16% La and 13% Mn). The lowest vibration that adds 0.1 or more is at 74 cm⁻¹ (74% La and 17% O), and adds 0.22. The polar vibrations' mean frequency, weighted by what each adds and taken over inverse squares, is 150 cm⁻¹.", "The lowest optical vibration's kinetic energy is 75% La and 16% O, and the highest one's 79% O and 21% Mn.", "The structure's symmetry forbids piezoelectricity.", "For comparison, the crystal was relaxed again and calculated wholly in PBEsol, with a U of 3.9 eV on Mn. Its volume there is 2.0% smaller. Its gap on the k-mesh is then 1.21 eV. That gives a mean electronic permittivity of 5.61 and a static one of 20.4, with the lowest vibration at 66 cm⁻¹. That relaxation, and any run in PBEsol with phonons or Berry phases, count in this record's times, but not in its values.", "The remaining notes are on the crystal's structure and ground state.", "The magnetic order is undecided, since the lowest states are too close to rank with confidence.", "The gap depends on the order: in r²SCAN+U and on the same k-points, another state, with opposed spins and no net moment, has a gap that is 0.28 eV wider."]}, "run_times": {"this_property": ["r²SCAN+U finite-difference Γ-point phonons with their ground state (24 atoms, 48 k-points, spin-polarised): 5.9 min on 16 vCPUs (AMD EPYC).", "r²SCAN+U single point with Berry-phase polarisation, 37 runs (24 atoms, 80 k-points, spin-polarised): 23 to 95 s each on 16 vCPUs, summing to 31 min.", "HSE06 single point (24 atoms, 16 k-points, spin-polarised): 9.2 min on 16 vCPUs (Intel Xeon).", "HSE06 DFPT permittivity and Born charges with their ground state (24 atoms, 16 k-points, further k-points of its own for the field's response, spin-polarised): 14 min on 32 vCPUs (Intel Xeon).", "PBEsol+U single point, 4 runs (24 atoms, spin-polarised): from 11 s (16 k-points, light settings) to 20 s (36 k-points) on 4 vCPUs (AMD EPYC), summing to 62 s.", "PBEsol+U single point (24 atoms, 126 k-points, spin-polarised): 21 s on 16 vCPUs (AMD EPYC).", "PBEsol+U search for the lowest filling of the orbitals, 2 runs (24 atoms, 8 k-points, spin-polarised, light settings): 12 to 35 s each on 4 vCPUs (AMD EPYC).", "PBEsol+U relaxation (24 atoms, 36 k-points, spin-polarised, 6 steps): 20 s on 16 vCPUs (AMD EPYC).", "PBEsol+U single point with band energies, 3 runs (24 atoms, 126 k-points, spin-polarised): from 18 s (bands at 14 k-points) to 31 s (bands at 79 k-points) on 16 vCPUs (AMD EPYC), summing to 69 s.", "PBEsol+U DFPT Γ-point phonons, permittivity and Born charges with their ground state (24 atoms, 72 k-points, further k-points of its own for the field's response, spin-polarised): 3.0 min on 16 vCPUs (AMD EPYC).", "Together these used 21 vCPU-hours."]}}